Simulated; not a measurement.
{"formula": "MnAl2WO8", "space_group": "Cmmm", "property": "electric field gradients and quadrupole couplings", "method": {"name": "r²SCAN+U (U = 1.7 eV on Mn and 3 eV on W)", "program": "dft", "known_error": "In our tests on 74 crystals, none a known magnet or with a U, 83 quadrupole couplings lay typically 10% from the measured ones, but small ones can be far off, and in four salts with nearly degenerate d orbitals Fe's Mössbauer splittings were mostly 1.6 to 3 times too large."}, "notes": ["The gradients are for atoms at rest. Vzz is the tensor's principal value of largest size. A coupling is the size of eQVzz/h, for the isotope's tabulated quadrupole moment Q (Stone, IAEA, INDC(NDS)-0833, 2021). A site's number counts its element's sites in the structure's order.", "Spin–orbit coupling is left out, which can move the gradients at and beside W. In our tests it moved some heavy elements' by next to nothing, and Bi's in Bi₂Se₃ by over half.", "We haven't compared a gradient at W with measurement, so the known error doesn't cover it.", "The gradients are those of the magnetic state, whose order, uneven filling of the orbitals or slight distortion can give a site a gradient or an asymmetry that the structure's symmetry forbids. Where it makes a site's atoms differ, the largest is given. An NQR line leaves out the hyperfine field of that order, which would split it.", "The remaining notes are on the crystal's structure and ground state.", "In our tests on oxides, the gap in r²SCAN with a U missed measured ones by 0.5 eV on average, and was about as often too wide as too narrow.", "r²SCAN+U can choose the wrong magnetic order, or give one to a crystal that really has none."], "caution": "Some of these results are doubtful; see the notes after them.", "structure": {"cell": {"a": 6.216, "b": 6.459, "c": 5.751}, "sites": [["Mn", "2a", 0, 0, 0], ["Al", "4l", 0, 0.5, 0.2413], ["W", "2d", 0, 0, 0.5], ["O", "4g", 0.3021, 0, 0], ["O", "4h", 0.3081, 0, 0.5], ["O", "8n", 0, 0.1958, 0.2522]], "relaxed_in": "r²SCAN+U (U = 1.7 eV on Mn and 3 eV on W)", "starting_structure": "a calculated one from the Alexandria database"}, "values": {"sites": {"Mn": {"Vzz_1e21_V_per_m2": -6.98, "asymmetry": 0.36, "isotope": "55Mn", "quadrupole_coupling_size_MHz": 55.7, "highest_NQR_line_MHz": 16.3}, "Al": {"Vzz_1e21_V_per_m2": 2.31, "asymmetry": 0.41, "Vzz_axis": "along b (towards a neighbouring O)", "isotope": "27Al", "quadrupole_coupling_size_MHz": 8.17, "highest_NQR_line_MHz": 2.38}, "W": {"Vzz_1e21_V_per_m2": 16.6, "asymmetry": 0.39}, "O1": {"Vzz_1e21_V_per_m2": 8.22, "asymmetry": 0.95, "isotope": "17O", "quadrupole_coupling_size_MHz": 5.09, "highest_NQR_line_MHz": 1.36}, "O2": {"Vzz_1e21_V_per_m2": -3.33, "asymmetry": 0.22, "isotope": "17O", "quadrupole_coupling_size_MHz": 2.06, "highest_NQR_line_MHz": 0.612}, "O3": {"Vzz_1e21_V_per_m2": 6.93, "asymmetry": 0.89, "isotope": "17O", "quadrupole_coupling_size_MHz": 4.29, "highest_NQR_line_MHz": 1.15}}}, "ground_state": {"method": "r²SCAN+U", "program": "dft", "energy_above_hull_meV_per_atom": 35, "magnetic_order": "antiferromagnetic"}, "notes_on_the_results": {"notes": ["By Löwdin's projections, Al's p orbital along the axis of Vzz holds 0.43 electrons, and the two across it 0.42 each on average. These counts move charge from anions to cations, so they compare only between sites with like neighbours, and to about 0.03 electron. In our tests an imbalance of under 0.2 electron followed the gradient poorly.", "Where the asymmetry is near 1, Vzz's sign and axis say little."]}, "run_times": {"this_property": ["r²SCAN+U single point with electric field gradients (24 atoms, 210 k-points, spin-polarised): 21 s on 16 vCPUs (AMD EPYC).", "r²SCAN+U single point (24 atoms, 210 k-points, spin-polarised): 27 s on 16 vCPUs (AMD EPYC).", "Together these used 13 vCPU-minutes."]}}